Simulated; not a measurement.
{"formula": "Bi6GeTe10", "space_group": "R-3m", "property": "point defect", "of": {"defect": "Bi vacancy", "site_is_one_of": [["Bi", "6c", 0, 0, 0.2365], ["Bi", "6c", 0, 0, 0.2979], ["Bi", "6c", 0, 0, 0.4693]]}, "method": {"name": "r²SCAN+rVV10 supercell at one k-point, searched from several starting structures in PBEsol, corrected for its size, and set against HSE06's band edges", "program": "VASP 6.6.1, with our DFT code for the band edges and the permittivity, and pydefect 0.10.1 for the correction"}, "notes": ["The remaining notes are on the crystal's structure and ground state.", "Without spin–orbit coupling, the gap in r²SCAN+rVV10 of a compound of Pb, Bi or Po can be far wider than the real one, as it is in PbTe and Bi₂Te₃.", "With spin–orbit coupling a gap in r²SCAN+rVV10 is usually too narrow, so it needn't be nearer the real one than the gap without."], "caution": "Some of these results are doubtful; see the notes after them.", "values": {"stable_charges": null, "transition_levels": null, "formation_energy_with_fermi_level_at_valence_band_top_eV": null, "formation_energy_with_fermi_level_in_mid_gap_eV": null}, "structure": {"cell": {"a": 4.37, "c": 104.72}, "sites": [["Bi", "6c", 0, 0, 0.2365], ["Bi", "6c", 0, 0, 0.2979], ["Bi", "6c", 0, 0, 0.4693], ["Ge", "3a", 0, 0, 0], ["Te", "6c", 0, 0, 0.0519], ["Te", "6c", 0, 0, 0.1164], ["Te", "6c", 0, 0, 0.1809], ["Te", "6c", 0, 0, 0.349], ["Te", "6c", 0, 0, 0.4137]], "relaxed_in": "r²SCAN+rVV10", "starting_structure": "a guess, made by putting other elements into another crystal's structure, and relaxing or resizing it with learned potentials"}, "ground_state": {"method": "r²SCAN+rVV10", "program": "our DFT code", "energy_above_hull_meV_per_atom": 7, "magnetic_order": "none"}, "notes_on_the_results": {"notes": ["Charges from +1 to −3 were calculated, in a supercell of 68 atoms whose images lie 8.7 Å apart. There, at one mean-value k-point, away from Γ, VASP relaxed 40 defect structures with PBEsol, and then, with r²SCAN+rVV10, the best at each charge that the defect held. A relaxation stops, often at its first step in the second functional, once it is predicted to gain under 4 meV more in the first or 8 meV in the second, and that gain is counted. One that runs out of steps may have up to 50 meV left. The size correction (after Kumagai and Oba) uses a static permittivity taken as 26 to over 200 by axis. In our DFT code's perturbation theory with r²SCAN a polar vibration is too near zero in frequency to fix the permittivity, and that vibration is taken as real and very soft.", "The band edges are HSE06's, by our DFT code, 0.9 eV apart. Aligned by the mean electrostatic potential, HSE06's valence-band top lies 0.14 eV below r²SCAN+rVV10's, and its conduction-band bottom 0.03 eV above r²SCAN+rVV10's, whose gap is 0.75 eV with the supercell's settings. Spin–orbit coupling is left out, and may narrow that gap by up to about 1 eV. Unless it is said below, a deep level stays put while those edges move, so its depth changes by that edge's shift.", "The defect's levels aren't settled, since at a charge of −3 the whole cell rearranged. Started from the same rearrangement, the perfect supercell gains nothing that matters in PBEsol, so the rearrangement is the defect's own, and reaches too far for this cell.", "The study goes on without counting those runs of the defect, so none of the numbers below is settled. That leaves no calculated state at a charge of −3, though one there may be stable. It may lie far lower, so any formation energy below may be far too high, and any charge beyond those that were calculated is a guess. As the Fermi level rises through the gap, the defect's charge goes from +1 to −1. (+1/−1) lies 0.44 eV above the valence-band top and 0.48 eV below the conduction-band bottom. It takes more than one electron at once, but there the charge 0 lies 0.06 eV higher, so near that a negative U isn't shown.", "At a charge of −1, one Te atom nearby moves 1.2 Å towards the site, and then has 1 Te at 2.85 Å and 1 Bi at 2.98 Å, while one other Te atom moves 1.2 Å away from the site. At a charge of +1, one Te atom nearby moves 2.6 Å, into the empty site, and then has 4 Te at 2.88 to 3.22 Å.", "Formation energy, not settled: 1.59 eV with the Fermi level in mid-gap (1.17 eV at the valence-band top and 1.13 eV at the conduction-band bottom), under the conditions of growth that favour the defect most, with a chemical potential, counted from the element at 0 K, of −0.39 eV for Bi, in equilibrium with elemental Ge, solid Bi₂Te₃ from the Materials Project and solid BiGeTe₃ (structure by analogy). These energies put the crystal 7 meV per atom above its competing phases of other formulas, which is within the functional's error, so it is taken as level with them, which narrows the chemical potentials' range or fixes them.", "At a charge of 0 the defect can capture a hole from the valence-band top, which frees 0.50 eV. Its luminescence isn't settled, since its levels aren't, so these numbers are only for information. The atoms then move, by 6.8 amu^½ Å in mass-weighted distance, and give 0.26 eV to phonons, so the emission peaks at 0.24 eV. Of that relaxation, 0.04 eV is the correction for the cell's size, mostly for the ions' polarisation beyond it. The motion and its forces are only those within the cell. By the forces that set off that motion, the phonons' mean energy is 9 meV, and so the Huang–Rhys factor is 28. That makes the band 0.12 eV wide at half its height in the cold, and 0.27 eV at 300 K. The two states' parabolas cross 0.06 eV up, which is the classical barrier to capture without light. Any error in HSE06's gap passes into these energies. This capture is at the level (+1/0), 0.50 eV above the valence-band top and 0.42 eV below the conduction-band bottom. That isn't among the levels above, since the state at a charge of 0 misses being stable by 0.06 eV where it comes nearest. In that state, with one unpaired electron and 45% of the atoms' spin on one Bi, one Te atom nearby moves 2.6 Å, into the empty site, and then has 4 Te at 2.89 to 3.33 Å.", "At a charge of −3 at least one starting structure didn't settle, or rearranged the whole cell, and is left out. It didn't settle on every site, so a lower one may have been missed. At a charge of −1 or above, the vacancy's holes can bond the anions around it in many ways. So further starting structures brought those anions together, or moved one towards the empty site. The most promising new structures, if any, were also relaxed in r²SCAN+rVV10, and count where it finds them clearly lower. A still lower one isn't ruled out.", "These further numbers aren't settled. A state at a charge of −3 isn't counted, since the whole cell rearranged. If it is counted, then by r²SCAN+rVV10's own states, at +1, 0, −1 and −3, (+1/−3) lies 0.12 eV above the valence-band top. The formation energy in mid-gap is then 0.26 eV, under the conditions of growth that favour the defect most.", "At a charge of +1 it has in effect become Te on Bi's site beside a vacancy of Te. No barrier to that change was calculated, so a plain vacancy may persist, with other levels. Only the nearest neighbours are listed, so longer bonds may be left out."], "on_the_method": {"known_error": "This sort of defect wasn't checked systematically, but donors' levels deeper than 0.1 eV were 0.4 eV from measured ones on average, and anion vacancies' 0.6 eV; formation energies were 0.5 eV off for Schottky and Frenkel pairs, nearly all in halides, and a like calculation of neutral oxygen vacancies was 0.8 eV off."}}, "run_times": {"this_property": ["Our DFT code, r²SCAN single point, 2 runs (17 atoms): 13 s (49 k-points) and 19 s (100 k-points) on 4 vCPUs (AMD EPYC).", "Our DFT code, r²SCAN single point with band energies (17 atoms, 49 k-points, bands at 35 k-points): 15 s on 16 vCPUs (AMD EPYC).", "Our DFT code, r²SCAN single point with band energies (17 atoms, 49 k-points, bands at 3 k-points): 13 s on 4 vCPUs (AMD EPYC).", "Our DFT code, HSE06 single point with band energies (17 atoms, 49 k-points, bands at 6 k-points): 4.8 min on 32 vCPUs (Intel Xeon).", "Our DFT code, r²SCAN single point with band energies (17 atoms, 49 k-points, bands at 4 k-points): 23 s on 4 vCPUs (Intel Xeon).", "Our DFT code, r²SCAN DFPT Γ-point phonons, permittivity and Born charges with their ground state (17 atoms, 100 k-points, 675-point k-mesh for the density and further k-points of its own for the field's response): 6.0 min on 32 vCPUs (Intel Xeon).", "Our DFT code, r²SCAN DFPT Γ-point phonons with their ground state (17 atoms, 361 k-points): 5.6 min on 16 vCPUs (AMD EPYC).", "pydefect, finite-size charge corrections, 52 runs: 2 to 12 s each on 4 vCPUs, summing to 3.3 min.", "Its runs, timed or not, include those on the perfect crystal, and any on an element, but not those behind its hull of competing phases."]}}